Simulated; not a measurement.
{"property": "binding energies and charge levels of a defect pair", "host": "germanium", "formula": "Ge", "space_group": "Fd-3m", "defect": "In on a site of Ge next to an interstitial F", "symbol": "In_Ge–F_i", "method": "The defects' values and the gaps are calculated by DFT, and not measured. The main ones are the hybrid HSE06's, with r²SCAN's beside them where those were obtained. The program is the DFT code, a plane-wave PAW code, at 420 eV, with one mean-value k-point in each supercell. In every functional the cell is held at r²SCAN's lattice, and the host's sites and the distances between them are r²SCAN's. At each charge r²SCAN relaxed many starts in the small cell (sites, bonds made or broken, spins and random moves), and the best of those in the main cell. HSE06 then relaxed the best few at the charges that might be stable, with further starts where a carrier might settle on one atom. In the main cell the lowest states' energies add r²SCAN's change from that k-point to a 2×2×2 mesh. Charged cells have Kumagai and Oba's correction (Phys. Rev. B 89, 195205), by our own code, with the static permittivity. Band edges are the perfect crystal's in the same functional, a hybrid's from a coarse mesh plus r²SCAN's change to a fine one, and they aren't shifted to the measured gap. As a check of the size, r²SCAN's lowest structures were relaxed again in the large cell. There is no spin–orbit coupling, dispersion term or vibrational energy. Each run's spin is collinear and fixed. Open shells with no net spin were tried only on dangling bonds in a covalent crystal, or where some moments had turned over by themselves. Holes on separate anions were mostly tried only with parallel spins, so their net spin is undecided.", "known_error": "Against 60 measured levels of pairs, most of them in Si and none a deep one in an oxide, this method's HSE06 missed by 0.09 eV on average and by at most 0.42, so close levels or spins may be in the wrong order, and 14 of the 60 came out metastable or at or beyond a band's edge. Against 18 measured binding energies HSE06 missed by 0.21 eV on average and by at most 0.74, nearly always binding too strongly. Other functionals' values weren't checked against measurements. Levels in wide-gap oxides and nitrides are probably less sure, since they move with the share of exact exchange. The large cell moved about 95% of r²SCAN's levels and bindings by 0.09 eV or less, though it tends to move a layered host's further. Searching 61 defects again, with three times the random moves, found a lower state in HSE06 for 5 of them, by 0.2 to 0.5 eV, and at 7 of 183 stable charges.", "definitions": "The two parts are nearest neighbours of their kinds of site, and an interstitial lies beside its partner or on an atom beside it. A binding energy is the separate parts' energy less the pair's, so it's positive where they attract. At a fixed charge the parts share it in the cheapest way that their counted states allow, which may leave a hole (h⁺) or an electron (e⁻) to the crystal. At a given Fermi level each has its own stable charge, and electrons come and go at that level. A neutral defect is the lowest of its neutral state and its charged ones with their carriers given to the crystal, at the band's edge or self-trapped. Each charge has the lowest sites, shape and spin that were found for it, so a level may join states on unlike sites. Levels are thermodynamic. Stable charges, structures and unlabelled values are HSE06's. A level at or just beyond an edge is of a localised state, and may lie inside the real gap, above all where HSE06's is too narrow. Another functional's values are for the same charges, from its own valence band, and may lie outside its own gap. They're left out where no such state was obtained in it, or its lowest isn't counted. A state isn't counted if a carrier has over 30% of its weight spread on the far half of the atoms, so shallow, hydrogen-like levels are missing, and such a donor or acceptor shows as charged across the gap. Nor is one in which the host breaks down at an extreme charge, by joining its anions with more holes than the parts bring or by further atoms leaving their sites, though most that have a milder charge's shape do count, as do most pairs with v_O at +2. Such states weren't searched in full. A state's energy is its cell's less the perfect cell's, with its electrons exchanged at the valence band's top and no reservoir for its atoms. Its nearest atoms are in Å from its middle. An atom's moment is the spin in its share of the cell, which can be a neighbour's dangling bond's. A small v is a vacancy.", "notes_with_values_in_HSE06_unless_they_name_another_method": [], "band_gap_eV": {"HSE06": 0.75, "r2SCAN": 0.35}, "binding_energies": {"at_fixed_charge": [{"reaction": "In_Ge(-1) + F_i(+1) → In_Ge–F_i(0)", "binding_eV": {"HSE06": 0.61, "r2SCAN": 0.65, "r2SCAN_in_the_large_cell": 0.64}}, {"reaction": "In_Ge(-1) + F_i(-1) → In_Ge–F_i(-2)", "binding_eV": {"HSE06": -0.27, "r2SCAN": -0.22, "r2SCAN_in_the_large_cell": -0.22}}], "by_fermi_level_in_HSE06": [{"fermi_level": "the valence band's top", "reaction": "In_Ge(-1) + F_i(+1) → In_Ge–F_i(0)", "binding_eV": {"HSE06": 0.61}}, {"fermi_level": "mid-gap", "reaction": "In_Ge(-1) + F_i(-1) → In_Ge–F_i(0) + 2 e⁻", "binding_eV": {"HSE06": 0.11}}, {"fermi_level": "the conduction band's bottom", "reaction": "In_Ge(-1) + F_i(-1) → In_Ge–F_i(-2)", "binding_eV": {"HSE06": -0.27}}], "between_neutral_defects_in_HSE06": {"binding_eV": {"HSE06": 0.85}, "with_their_carriers_in_the_crystal": ["In_Ge(-1)", "F_i(-1)"]}}, "stable_charges_in_HSE06": [0, -2], "charge_transition_levels": [{"transition": "(0/-2)", "above_valence_band_eV": {"HSE06": 0.56, "r2SCAN": 0.35, "r2SCAN_in_the_large_cell": 0.35}, "below_conduction_band_in_HSE06_eV": 0.19}], "levels_of_metastable_charges_between": [{"transition": "(-1/-2)", "above_valence_band_eV": {"HSE06": 0.19}, "below_conduction_band_in_HSE06_eV": 0.56}], "parts_alone": {"In_Ge": {"stable_charges_in_HSE06": [-1], "charge_transition_levels": []}, "F_i": {"stable_charges_in_HSE06": [1, -1], "charge_transition_levels": [{"transition": "(+1/-1)", "above_valence_band_eV": {"HSE06": 0.12, "r2SCAN": -0.09, "r2SCAN_in_the_large_cell": -0.08}, "below_conduction_band_in_HSE06_eV": 0.63}]}}, "states": [{"method": "HSE06, with r²SCAN's change to the finer mesh in its energy", "charge": 0, "stable_for_fermi_levels_eV": [0.0, 0.56], "net_spin_μB": 0, "structure": "One In lies 0.70 Å from a 4-fold site of Ge, with 1 F at 2.14 Å and 3 Ge at 2.52 to 2.54 Å. One F lies between the sites, with 1 Ge at 1.83 Å and 1 In at 2.14 Å. Those two atoms are 2.14 Å apart.", "energy_eV": {"HSE06": -2112.384}, "of_which_Kumagai_Oba_correction_eV": 0, "nearest_atoms": ["In -0.44 -0.86 -0.46", "F 0.44 0.86 0.46", "Ge 1.70 1.38 1.68", "Ge 1.50 -1.99 -1.60", "Ge -1.60 -2.00 1.48", "Ge -1.65 1.02 -1.67", "Ge -0.04 2.54 2.92", "Ge 2.94 2.53 -0.07"], "next_state_found": {"method": "HSE06", "higher_by_eV": {"HSE06": 0.4}, "net_spin_μB": 0, "structure": "One F lies between the sites, with 2 Ge at 1.90 to 1.92 Å. One In lies on a 4-fold site of Ge, with 4 Ge at 2.54 to 2.58 Å. Those two atoms are 3.69 Å apart. Of the host's other atoms, these have drawn apart: Ge–Ge from 2.46 to 3.66 Å."}}, {"method": "HSE06", "charge": -1, "stable_for_fermi_levels_eV": null, "net_spin_μB": 1, "structure": "One In lies on a 4-fold site of Ge, with 1 F at 2.28 Å and 4 Ge at 2.57 to 2.70 Å. One F lies between the sites, with 1 In at 2.28 Å and 9 Ge at 2.46 to 2.97 Å. Those two atoms are 2.28 Å apart. Its largest moments, in μB, are 0.21 on Ge.", "energy_eV": {"HSE06": -2111.451}, "of_which_Kumagai_Oba_correction_eV": 0.053}, {"method": "HSE06, with r²SCAN's change to the finer mesh in its energy", "charge": -2, "stable_for_fermi_levels_eV": [0.56, 0.75], "net_spin_μB": 0, "structure": "One F lies between the sites, with 1 In at 2.42 Å and 9 Ge at 2.44 to 2.97 Å. One In lies on a 4-fold site of Ge, with 1 F at 2.42 Å and 4 Ge at 2.56 to 2.60 Å. Those two atoms are 2.42 Å apart.", "energy_eV": {"HSE06": -2111.264}, "of_which_Kumagai_Oba_correction_eV": 0.216, "nearest_atoms": ["F 0.70 0.70 -0.70", "In -0.70 -0.70 0.70", "Ge 2.09 2.09 0.75", "Ge 2.09 -0.75 -2.09", "Ge -0.75 2.09 -2.09", "Ge 0.73 -2.27 -0.73", "Ge 0.73 0.73 2.27", "Ge -2.27 0.73 -0.73", "Ge -2.20 -2.20 2.20", "Ge 3.52 0.67 -0.67", "Ge 0.67 3.52 -0.67", "Ge 0.67 0.67 -3.52"], "next_state_found": {"method": "HSE06, with r²SCAN's change to the finer mesh in its energy", "higher_by_eV": {"HSE06": 0.03}, "net_spin_μB": 0, "structure": "One In lies on a 4-fold site of Ge, with 4 Ge at 2.56 Å and 1 F at 2.94 Å. One F lies between the sites, with 9 Ge at 2.28 to 2.88 Å and 1 In at 2.94 Å. Those two atoms are 2.94 Å apart."}}], "search": {"charges_tried": [-4, -3, -2, -1, 0, 1, 2], "r2SCAN_relaxations_in_the_small_cell": 367, "r2SCAN_relaxations_in_the_main_cell": 21, "HSE06_relaxations": 9}, "host_crystal": {"lattice": "relaxed in r²SCAN", "primitive_cell_Å": ["0.0000 2.8377 -2.8377", "-2.8373 -2.8377 0.0000", "0.0000 2.8377 2.8377"], "atoms_Å": ["Ge -2.1280 0.7094 -2.1283", "Ge -0.7093 2.1283 2.1283"], "static_permittivity_in_r2SCAN_xx_yy_zz": [17.6, 17.6, 17.6], "supercells": {"small": {"atoms": 64, "nearest_image_Å": 11.3}, "main": {"atoms": 216, "nearest_image_Å": 17.0, "matrix": [[3, 6, 3], [3, 0, 3], [3, 0, -3]], "k_point": [0.23, -0.23, -0.25]}, "large": {"atoms": 440, "nearest_image_Å": 23.7}}}, "run_times": ["search of many r²SCAN relaxations, four at a time, in the small cell, 11 runs (64 to 65 atoms): 621 to 2,259 s each on 16 vCPUs (AMD EPYC).", "r²SCAN relaxation, in the main cell: 79 s on 32 vCPUs (AMD EPYC).", "r²SCAN relaxation, in the main cell, 21 runs: 6 to 12 s each on one H100.", "HSE06 band edges, in the primitive cell (2 atoms): 10 s on 32 vCPUs (AMD EPYC).", "r²SCAN band edges, in the primitive cell, 2 runs (2 atoms): 6 to 20 s each on 32 vCPUs (AMD EPYC).", "HSE06 relaxation, in the main cell, 10 runs: 16 to 56 s each on one H100.", "r²SCAN single point, in the main cell on 2×2×2 k-points: 239 s on 32 vCPUs (AMD EPYC).", "r²SCAN single point, in the main cell on 2×2×2 k-points, 12 runs: 10 to 20 s each on one H100.", "r²SCAN single point, in the main cell, 6 runs: 5 to 8 s each on one H100.", "r²SCAN relaxation, in the large cell, 3 runs: 14 to 23 s each on one H100."]}